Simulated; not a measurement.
{"conductor": "CuAl2 (θ phase)", "boundary": "Σ5 (310)[001] symmetric tilt boundary", "disorientation_deg": 36.9, "guest": "H as an interstitial", "series": ["The resistance that guests add to the Σ5 (310)[001] symmetric tilt boundary of CuAl2 (θ phase)", "The resistance that H adds to conductors' grain boundaries"], "method": "Landauer transmission at zero bias between two semi-infinite perfect crystals, from plane-wave PAW DFT in our DFT code, in r²SCAN, PBEsol and LAK (the meta-GGA of Lebeda, Aschebrock and Kümmel), all on one structure. The junction's potential comes from a slab of 163 atoms, with about 15 Å or more of each crystal, k-points that span 38 Å or more, a Gaussian smearing of 0.1 eV and no search for lower electronic states. Each crystal's potential comes from a bulk run of its own. The plane waves fade out smoothly around 510 eV in r²SCAN, 480 eV in PBEsol and 570 eV in LAK. The conductance per area, G, is averaged over the electrons' energies at 300 K, with the atoms at rest, and is summed over 1,220 inequivalent k-points in r²SCAN, which the program refined. With G₁ and G₂ the perfect crystals' ballistic conductances, the specific resistance is 1/G − (1/G₁ + 1/G₂)/2, a formula that takes the arriving electrons' directions to be randomised. 1 fΩ m² is 10⁻¹⁵ Ω m². Those sizes and methods are of the cell with 2.2 guests per nm². The clean boundary has the same cutoffs, in its own repeat.", "structure_found_by": "The clean boundary is flat, ordered and at 0 K. 829 trials on interatomic potentials, ranked by the learned potential PET-MAD, proposed its forms, at the crystal's own composition. r²SCAN relaxed the best in a periodic bicrystal, whose boundaries are about 13 Å apart, and this is the lowest that ended soundly, or the simplest that ties with it. It was then set between two perfect crystals at r²SCAN's lattice, which were held at the offset of that bicrystal's grains, and r²SCAN relaxed the 21 Å between them again, in a slab with about 7 Å or more of each. At 1.1 guests per nm², a learned potential proposed the guest's sites, r²SCAN relaxed 8 of them, and the lowest sound one was taken. Each denser cell starts from that site in a smaller repeat, with no new search, so it needn't be the lowest form at its coverage, and whether it would form wasn't calculated. Every cell was relaxed as a bicrystal with guests at one of its two boundaries, whose grains could part and slide, and then between perfect crystals as the clean one was. The guests are an ordered array, and not a random one. The dilute guest had no moment over 0.1 μB, so no cell has spin.", "tests": "On 15 ordered grain boundaries in 11 conductors, 25 Å of each crystal in the slab changed the resistance by at most 0.5%. Relaxing a region about 10 Å thicker around each of those boundaries changed its resistance by at most 2%. As a second code, SIESTA with TBtrans repeated 200 of our smaller ordered boundaries in PBEsol, on the same structures and by the same formula. Of those, 95 had a guest, and 183 were drawn at random. It gave no result on 2 more. Our DFT code's whole resistance differed from SIESTA's by a median 1.3%, and by at most 20%. In seven null tests, in which the guest was the host's own atom in a shaken supercell, the resistance came within 1.5% of the clean boundary's, and our margin for a real change is twice that. Without the refined run, what the guests add in the main method moved by a median 0.2% of the clean boundary's resistance, and by at most 3%, in 51 cells of 19 cases. A null test at copper's coherent twin was then 3.6% off, so without that run the margin is 7% at a boundary that reflects under a tenth.", "lab_check": "We found no usable measurement of what a known amount of an impurity adds to a boundary's resistance. On elemental metals' clean boundaries this method missed its lab check, as in earlier studies, since real polycrystals resisted up to several times as much.", "doubts": ["Some of these results are doubtful; see the notes after them."], "the_dilute_site": {"about": "In r²SCAN, PBEsol and RPBE, on r²SCAN's structures, scaled to each method's lattice, at a fixed length and at 0 K. A negative energy favours the boundary over the guest's lowest such site in the bulk. In 20 tests, twice the area moved such an energy by about 0.04 eV on average (3 to 6% of the mean size), and by 0.2 eV at most. The lab check above isn't of these energies.", "sort": "an added atom", "distance_from_the_boundary's_plane_A": 0.95, "segregation_energy_eV": {"r²SCAN": 0.03, "PBEsol": 0.0, "RPBE": 0.04}}, "by_coverage": [{"guests_per_nm2": 1.1, "guests'_spacing_along_their_rows_and_between_those_A": [9.6, 9.5], "doubts": ["Some of these results are doubtful; see the notes after them."], "results": {"r²SCAN": {"specific_resistance_fOhm_m2": 0.539, "conductance_per_fOhm_m2": 0.6178, "perfect_crystal's_ballistic_conductance_per_fOhm_m2": 0.926, "percent_of_channels_reflected": 33.3, "program's_estimate_of_the_k_sum's_error_in_the_conductance_percent": 0.7}, "PBEsol": {"specific_resistance_fOhm_m2": 0.484, "conductance_per_fOhm_m2": 0.6539, "perfect_crystal's_ballistic_conductance_per_fOhm_m2": 0.957, "percent_of_channels_reflected": 31.7, "program's_estimate_of_the_k_sum's_error_in_the_conductance_percent": 0.6}, "LAK": {"specific_resistance_fOhm_m2": 0.563, "conductance_per_fOhm_m2": 0.602, "perfect_crystal's_ballistic_conductance_per_fOhm_m2": 0.91, "percent_of_channels_reflected": 33.9, "program's_estimate_of_the_k_sum's_error_in_the_conductance_percent": 0.7}}, "clean_boundary's_specific_resistance_fOhm_m2": {"r²SCAN": 0.502, "PBEsol": 0.447, "LAK": 0.524}, "added_resistance_fOhm_m2": {"r²SCAN": 0.037, "PBEsol": 0.037, "LAK": 0.039}, "added_as_percent_of_the_clean": {"r²SCAN": 7, "PBEsol": 8, "LAK": 7}, "agreement": "All 3 methods with a value have it raise the resistance, by 7% to 8%.", "in_r²SCAN": {"guest's_neighbours_within_1.25_times_its_shortest_bonds_A": {"Al": [1.71, 1.73]}, "widening_over_the_clean_boundary_A": 0.04, "grains'_slide_from_the_start_A": 0.03, "largest_change_in_a_distance_under_3.5_A_from_the_start_A": 0.03, "guest's_Bader_charge_e": -0.9}, "notes_on_the_results": {"doubts": ["In r²SCAN and PBEsol and LAK this cell or the clean one lacks the second, refined self-consistent run, so their difference is less sure."]}}, {"guests_per_nm2": 2.2, "guests'_spacing_along_their_rows_and_between_those_A": [4.8, 9.5], "doubts": ["Some of these results are doubtful; see the notes after them."], "results": {"r²SCAN": {"specific_resistance_fOhm_m2": 0.571, "conductance_per_fOhm_m2": 0.6051, "perfect_crystal's_ballistic_conductance_per_fOhm_m2": 0.924, "percent_of_channels_reflected": 34.5, "program's_estimate_of_the_k_sum's_error_in_the_conductance_percent": 0.7}, "PBEsol": {"specific_resistance_fOhm_m2": 0.513, "conductance_per_fOhm_m2": 0.6415, "perfect_crystal's_ballistic_conductance_per_fOhm_m2": 0.956, "percent_of_channels_reflected": 32.9, "program's_estimate_of_the_k_sum's_error_in_the_conductance_percent": 0.7}, "LAK": {"specific_resistance_fOhm_m2": 0.599, "conductance_per_fOhm_m2": 0.5881, "perfect_crystal's_ballistic_conductance_per_fOhm_m2": 0.908, "percent_of_channels_reflected": 35.2, "program's_estimate_of_the_k_sum's_error_in_the_conductance_percent": 0.7}}, "clean_boundary's_specific_resistance_fOhm_m2": {"r²SCAN": 0.502, "PBEsol": 0.447, "LAK": 0.524}, "added_resistance_fOhm_m2": {"r²SCAN": 0.069, "PBEsol": 0.066, "LAK": 0.075}, "added_as_percent_of_the_clean": {"r²SCAN": 14, "PBEsol": 15, "LAK": 14}, "agreement": "All 3 methods with a value have it raise the resistance, by 14% to 15%.", "in_r²SCAN": {"guest's_neighbours_within_1.25_times_its_shortest_bonds_A": {"Al": [1.72, 1.73]}, "widening_over_the_clean_boundary_A": 0.07, "grains'_slide_from_the_start_A": 0.08, "largest_change_in_a_distance_under_3.5_A_from_the_start_A": 0.13, "guest's_Bader_charge_e": -0.9}, "notes_on_the_results": {"doubts": ["In r²SCAN and PBEsol and LAK this cell or the clean one lacks the second, refined self-consistent run, so their difference is less sure."]}}], "the_boundary": {"about": "In r²SCAN, for the clean boundary in the periodic bicrystal. A bond joins unlike atoms within 3.2 Å. An atom is disturbed if its neighbours lie, as a root mean square, over a tenth of the shortest bond from their places in either grain.", "lattice_constants_A": [6.001, 6.001, 4.8], "energy_J_m2": 0.273, "excess_volume_A3_per_A2": 0.07, "repeat's_area_A2": 45.5, "the_boundary's_plane_is": "a mirror", "disturbed_atoms_per_nm2": 22.0, "net_bonds_missing_per_nm2": 0.0, "shortest_distances_A": {"bicrystal": {"Al–Al": 2.64, "Al–Cu": 2.38, "Cu–Cu": 2.35}, "bulk": {"Al–Al": 2.7, "Al–Cu": 2.56, "Cu–Cu": 2.4}}}, "structure_at_2.2_guests_per_nm2": {"guest's_place_among_the_atoms_between_counted_from_0": 30, "repeat_in_the_plane_A": [[4.7997, 0.0, 0.0], [2.3999, 9.4891, 0.0]], "lower_crystal": {"fills_the_heights_below_A": 2.877, "vectors_A": [[4.7997, 0.0, 0.0], [-2.3999, 9.4891, 0.0], [-2.3999, 3.7956, 1.8978]], "atoms_A": [["Cu", 5.995, 8.53, 3.826], ["Cu", 8.395, 8.53, 3.826], ["Al", 4.795, 5.079, 5.983], ["Al", 7.195, 10.084, 5.464], ["Al", 4.795, 8.271, 6.068], ["Al", 7.195, 6.892, 5.379]]}, "atoms_between_A": [["Al", 4.795, 3.098, 3.483], ["Al", 4.795, 6.295, 3.553], ["Cu", 5.996, 8.533, 3.819], ["Cu", 3.595, 8.533, 3.819], ["Al", 2.395, 1.28, 4.089], ["Al", 2.395, 4.48, 4.174], ["Al", 2.396, 6.903, 5.37], ["Al", 4.795, 0.595, 5.463], ["Cu", 1.196, 2.834, 5.721], ["Cu", 3.594, 2.834, 5.721], ["Al", 4.795, 5.075, 5.972], ["Al", 4.795, 8.286, 6.062], ["Al", 2.396, 1.199, 7.283], ["Al", 2.395, 4.401, 7.336], ["Cu", 3.597, 6.646, 7.6], ["Cu", 5.994, 6.646, 7.6], ["Al", 2.396, 8.883, 7.869], ["Al", 4.795, 2.546, 7.956], ["Al", 4.796, 4.987, 9.12], ["Al", 4.796, 8.168, 9.252], ["Cu", 3.592, 0.916, 9.543], ["Cu", 1.2, 0.916, 9.543], ["Al", 2.396, 3.19, 9.726], ["Al", 2.396, 6.368, 9.811], ["Al", 4.796, 2.541, 11.03], ["Al", 2.396, 8.748, 11.108], ["Cu", 3.576, 4.76, 11.345], ["Cu", 1.217, 4.76, 11.344], ["Al", 4.796, 6.912, 11.714], ["Al", 2.396, 0.529, 11.774], ["H", 2.393, 2.131, 12.401], ["Al", 4.797, 4.112, 13.333], ["Al", 2.397, 6.008, 13.348], ["Cu", 6.0, 8.391, 13.373], ["Cu", 3.593, 8.391, 13.373], ["Al", 4.796, 1.119, 13.377], ["Al", 2.398, 2.968, 13.919], ["Al", 2.397, 0.489, 15.004], ["Al", 4.796, 6.894, 15.02], ["Cu", 1.21, 4.707, 15.373], ["Cu", 3.585, 4.706, 15.373], ["Al", 2.397, 8.66, 15.66], ["Al", 4.799, 2.484, 15.707], ["Al", 2.398, 6.302, 16.93], ["Al", 2.398, 3.126, 17.036], ["Cu", 1.199, 0.85, 17.223], ["Cu", 3.598, 0.85, 17.223], ["Al", 4.799, 8.101, 17.499], ["Al", 4.798, 4.916, 17.617], ["Al", 4.799, 2.486, 18.797], ["Al", 2.399, 8.803, 18.882], ["Cu", 5.997, 6.566, 19.148], ["Cu", 3.6, 6.566, 19.148], ["Al", 2.399, 4.33, 19.425], ["Al", 2.399, 1.117, 19.48], ["Al", 4.799, 8.2, 20.696], ["Al", 4.799, 4.999, 20.779], ["Cu", 3.599, 2.757, 21.034], ["Cu", 1.2, 2.757, 21.034], ["Al", 4.799, 0.516, 21.293], ["Al", 2.399, 6.818, 21.386], ["Al", 2.399, 4.401, 22.585], ["Al", 2.399, 1.199, 22.665], ["Cu", 3.598, 8.453, 22.937], ["Cu", 6.0, 8.453, 22.937], ["Al", 4.799, 6.213, 23.2], ["Al", 4.799, 3.019, 23.274]], "upper_crystal": {"fills_the_heights_above_A": 23.88, "vectors_A": [[-4.7997, 0.0, 0.0], [2.3999, -9.4891, 0.0], [2.3999, -3.7956, 1.8978]], "atoms_A": [["Cu", 1.2, 0.859, 17.237], ["Cu", -1.2, 0.859, 17.237], ["Al", 2.4, 4.31, 19.395], ["Al", 0.0, -0.695, 18.875], ["Al", 2.4, 1.119, 19.48], ["Al", 0.0, 2.497, 18.791]]}}, "notes_on_the_results": {"doubts": ["Its disturbed atoms lie in separate layers, or spread over more than 9 Å, so it may include a fault beside the named boundary, and its values are those of the whole.", "In r²SCAN the guest hardly binds to this boundary, if at all, so it wouldn't gather there. Its site lies 0.9 Å from the plane."]}, "run_times": ["r²SCAN relaxation between two leads, in our DFT code (114 atoms): 16 s on one H200.", "r²SCAN relaxation of a bicrystal and its third vector, in our DFT code, 4 runs (84 to 169 atoms): 37 to 115 s each on 32 vCPUs (AMD EPYC 9755, Intel Xeon).", "r²SCAN relaxation between two leads, in our DFT code, 2 runs (115 to 229 atoms): 121 to 348 s each on 32 vCPUs (AMD EPYC 9755, Intel Xeon 6975P-C).", "r²SCAN transmission in our DFT code (325 atoms): 491 s on one H100.", "PBEsol transmission in our DFT code (325 atoms): 424 s on one H100.", "LAK transmission in our DFT code, 2 runs (162 to 325 atoms): 117 to 608 s each on one H100.", "r²SCAN transmission in our DFT code, 2 runs (162 to 163 atoms): 2,075 to 2,709 s each on 32 vCPUs (AMD EPYC, Intel Xeon).", "PBEsol transmission in our DFT code, 2 runs (162 to 163 atoms): 996 to 2,566 s each on 32 vCPUs (AMD EPYC, Intel Xeon).", "LAK transmission in our DFT code (163 atoms): 3,369 s on 32 vCPUs (AMD EPYC 9755)."]}